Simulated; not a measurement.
{"formula": "PdSCl2", "space_group": "P-1", "property": "Bader charges", "method": {"name": "r²SCAN+rVV10, with Bader's analysis of the density", "program": "our DFT code", "known_error": "In our tests on over 100 crystals, our DFT code's and VASP's mean charges of an element differed by 0.01 e in the median, and by about 0.3 e at most, in perchlorates, where our DFT code's match a calculation with all the electrons."}, "notes": ["Sites are numbered by element in the order of the structure's list, and are given only where an element's atoms differ by 0.05 e or more.", "A Bader charge is not an oxidation state: in a salt it's usually smaller, and in an alloy it also counts how the atoms share the space.", "Our own script averages the atoms' charges, and gives any maximum of the density on a bond between two like atoms of a non-metal or metalloid to those atoms.", "The remaining notes are on the crystal's structure and ground state.", "In our tests on compounds of Rh, Ir, Pd, Pt or Au with oxygen or a halogen, the gap in r²SCAN+rVV10 was typically 30 to 50% narrower than HSE06's, which may itself be too wide."], "structure": {"cell": {"a": 3.979, "b": 6.421, "c": 7.63, "alpha": 69.77, "beta": 79.67, "gamma": 78.66}, "sites": [["Pd", "2i", 0.2542, 0.2553, -0.0001], ["S", "2i", 0.1274, 0.4838, 0.1798], ["Cl", "2i", 0.1556, 0.693, 0.5803], ["Cl", "2i", 0.3871, 0.0348, 0.7935]], "relaxed_in": "r²SCAN+rVV10", "starting_structure": "a calculated one, made by putting other elements into a structure from the Materials Project or the Crystallography Open Database and relaxing it with the learned potential PET-OMat"}, "values": {"mean_charges_e": {"Pd": 0.53, "S": 0.12, "Cl": -0.33}, "charges_of_unlike_sites_e": {"Cl1": -0.21, "Cl2": -0.45}, "mean_basin_volumes_Å3": {"Pd": 17.3, "S": 18.7, "Cl": 26.5}}, "ground_state": {"method": "r²SCAN+rVV10", "program": "our DFT code", "energy_above_hull_meV_per_atom": 14, "magnetic_order": "none"}, "run_times": {"this_property": ["Our DFT code, r²SCAN+rVV10 single point with Bader charges (8 atoms, 240 k-points): 15 s on 16 vCPUs (Intel Xeon)."]}}